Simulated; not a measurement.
{"formula": "SrTcTeO6", "space_group": "P312", "property": "refractive index and optical absorption", "method": {"name": "r²SCAN by independent particles, moved to HSE06's gap, without excitons, local fields, phonons or spin–orbit coupling", "program": "dft", "known_error": "We have no test on magnets, and in our tests on 54 other crystals with direct gaps over 1.2 eV, it missed the refractive index measured below the gap by 3% on average."}, "notes": ["In a magnet one shift for all transitions is crude, and those within an ion's own shell, which colour many such crystals, are missing. Its magnetic order, with its orbitals, has less symmetry than the given structure, and so adds to any difference between polarisations. Domains, or warmth, would average that part out. If p, d or f levels of Te form a band edge, spin–orbit coupling mixes them, which can brighten a weak or forbidden transition, though not one that parity forbids, and can shrink the spread between polarisations.", "Spin–orbit coupling, which is left out, may change the gap and this spectrum.", "The onsets share the error of HSE06's gap. In our one test on a magnet of a 4d or 5d metal HSE06's gap was about 2 eV wider than the measured one, and in 44 magnetic insulators of 3d metals it missed by 0.7 eV on average.", "The remaining notes are on the crystal's structure and ground state.", "r²SCAN can choose the wrong magnetic order, or give one to a crystal that really has none."], "caution": "Some of these results are doubtful; see the notes after them.", "structure": {"cell": {"a": 5.265, "c": 5.353}, "sites": [["Sr", "1a", 0, 0, 0], ["Tc", "1d", "1/3", "2/3", 0.5], ["Te", "1f", "2/3", "1/3", 0.5], ["O", "6l", 0.3785, 0.0104, 0.7014]], "relaxed_in": "r²SCAN", "starting_structure": "a calculated one from the Alexandria database"}, "values": {"refractive_index_at_long_wavelengths": 1.97, "electronic_permittivity": 3.89, "refractive_index_at_589_nm": 2.04, "refractive_index_at_589_nm_by_polarisation": {"across c": 2.11, "along c": 1.88}, "birefringence_at_long_wavelengths": 0.203, "birefringence_at_589_nm": 0.26, "abbe_number": 18, "onset_of_direct_absorption_at_1_per_μm_eV": 3.1, "onset_above_band_gap_eV": 0.15, "onset_of_direct_absorption_at_10_per_μm_eV": 3.65, "direct_absorption_at_589_nm_per_μm": 0, "efficiency_of_an_ideal_solar_cell_0.5_μm_thick_by_direct_absorption_percent": 3.1}, "ground_state": {"method": "r²SCAN", "program": "dft", "energy_above_hull_meV_per_atom": 2, "magnetic_order": "antiferromagnetic"}, "notes_on_the_results": {"notes": ["Every transition is moved up by 1.35 eV, which makes the least direct gap 3.10 eV, as in HSE06. The band gap in HSE06 is 2.95 eV, and without phonons nothing is absorbed between the two.", "The transition across r²SCAN's least direct gap is weak: its Kane energy 2|p|²/m is 0.05 eV, as a mean over polarisations (0.08 across c and 0.00 along c). No transition at that point up to 3.0 eV higher has a mean Kane energy of 1 eV.", "Some polarisation reaches 1 per μm at 3.10 eV, and at 3.72 eV all of them do, a spread of 0.62 eV. By axis, it is first reached at 3.10 eV across c and 3.72 eV along c.", "Up to 10 eV, the mean ε₂, smoothed by 0.1 eV, has peaks of 2.0 at 3.8 eV, 3.1 at 5.7 eV and 4.8 at 8.4 eV.", "Sunlight (AM1.5G) offers 2.1 mA/cm² above the band gap of 2.95 eV, of which a film 500 nm thick on a mirror, with no reflection at its front, absorbs 1.3 by direct transitions. With only the radiative loss of a perfect absorber with that gap, a film's efficiency would be 3.1%.", "The order of its spins splits polarisations that the given structure makes alike, so the spread of the onsets is unsure, and the birefringence may owe something to that order.", "The remaining notes are on the crystal's structure and ground state.", "A non-collinear magnetic order, of which none was calculated, is likely to be lower.", "Without a U, the gap in r²SCAN of a compound with moments on an open d shell can be several times too narrow."]}, "run_times": {"this_property": ["HSE06 single point with band energies (18 atoms, 36 k-points, bands at 8 k-points, spin-polarised): 74 s on 16 vCPUs (Intel Xeon).", "r²SCAN single point with independent-particle optics (18 atoms, 144 k-points, 152 bands, k·p interpolation between the k-points, spin-polarised): 1.8 min on 16 vCPUs (Intel Xeon).", "r²SCAN single point with independent-particle optics (18 atoms, 144 k-points, 1 k-point for the optics, 47 empty bands, spin-polarised): 2.0 min on 16 vCPUs (Intel Xeon).", "Together these used 81 vCPU-minutes."]}}